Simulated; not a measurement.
{"formula": "Ag3Zn4Ga", "space_group": "P4/mmm", "property": "Bader charges", "method": {"name": "r²SCAN, with Bader's analysis of the density", "program": "our DFT code", "known_error": "In our tests on over 100 crystals, our DFT code's and VASP's mean charges of an element differed by 0.01 e in the median, and by about 0.3 e at most, in perchlorates, where our DFT code's match a calculation with all the electrons."}, "notes": ["Sites are numbered by element in the order of the structure's list, and are given only where an element's atoms differ by 0.05 e or more.", "A Bader charge is not an oxidation state: in a salt it's usually smaller, and in an alloy it also counts how the atoms share the space.", "Our own script averages the atoms' charges, and gives any maximum of the density on a bond between two like atoms of a non-metal or metalloid to those atoms.", "Electrons between the atoms, as in an electride, count as an atom's unless the density has a maximum there."], "values": {"mean_charges_e": {"Ag": -0.22, "Zn": 0.2, "Ga": -0.11}, "charges_of_unlike_sites_e": {"Zn1": 0.24, "Zn2": 0.15}, "mean_basin_volumes_Å3": {"Ag": 17.5, "Zn": 14.0, "Ga": 16.9}}, "structure": {"cell": {"a": 2.833, "c": 15.635}, "sites": [["Ag", "1a", 0, 0, 0], ["Ag", "2g", 0, 0, 0.248], ["Zn", "2h", 0.5, 0.5, 0.1238], ["Zn", "2h", 0.5, 0.5, 0.3746], ["Ga", "1b", 0, 0, 0.5]], "relaxed_in": "r²SCAN", "starting_structure": "a calculated one from the Alexandria database"}, "ground_state": {"method": "r²SCAN", "program": "our DFT code", "energy_above_hull_meV_per_atom": 65, "magnetic_order": "none"}, "run_times": {"this_property": ["Our DFT code, r²SCAN single point with Bader charges (8 atoms, 676 k-points): 23 s on 4 vCPUs (AMD EPYC)."]}}